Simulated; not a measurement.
{"formula": "Ti4Ta3Nb4", "space_group": "C2/m", "property": "Bader charges", "method": {"name": "r²SCAN, with Bader's analysis of the density", "program": "our DFT code", "known_error": "In our tests on over 100 crystals, our DFT code's and VASP's mean charges of an element differed by 0.01 e in the median, and by about 0.3 e at most, in perchlorates, where our DFT code's match a calculation with all the electrons."}, "notes": ["Sites are numbered by element in the order of the structure's list, and are given only where an element's atoms differ by 0.05 e or more.", "A Bader charge is not an oxidation state: in a salt it's usually smaller, and in an alloy it also counts how the atoms share the space.", "Our own script averages the atoms' charges, and gives any maximum of the density on a bond between two like atoms of a non-metal or metalloid to those atoms.", "Electrons between the atoms, as in an electride, count as an atom's unless the density has a maximum there.", "The values leave out spin–orbit coupling."], "caution": "The crystal's structure or ground state is in some doubt; see the notes after the results.", "values": {"mean_charges_e": {"Ti": 0.83, "Ta": -0.58, "Nb": -0.39}, "charges_of_unlike_sites_e": {"Ti1": 0.94, "Ti2": 0.71, "Ta1": -0.48, "Ta2": -0.63, "Nb1": -0.62, "Nb2": -0.17}, "mean_basin_volumes_Å3": {"Ti": 12.7, "Ta": 21.3, "Nb": 20.0}}, "structure": {"cell": {"a": 29.709, "b": 4.593, "c": 2.868, "beta": 94.46}, "sites": [["Ti", "4i", 0.0914, 0, 0.7009], ["Ti", "4i", 0.2739, 0, 0.2077], ["Ta", "2a", 0, 0, 0], ["Ta", "4i", 0.3633, 0, 0.8731], ["Nb", "4i", 0.1821, 0, 0.4493], ["Nb", "4i", 0.4544, 0, 0.6396]], "relaxed_in": "r²SCAN", "starting_structure": "a calculated one from the Alexandria database"}, "ground_state": {"method": "r²SCAN", "program": "our DFT code", "energy_above_hull_meV_per_atom": 43, "magnetic_order": "antiferromagnetic"}, "notes_on_the_results": {"notes": ["The remaining notes are on the crystal's structure and ground state.", "DFT often gives a metal weak moments that the real one lacks, so this one's may not be real."]}, "run_times": {"this_property": ["Our DFT code, r²SCAN single point with Bader charges (22 atoms, 288 k-points, spin-polarised): 3.3 min on 16 vCPUs (AMD EPYC)."]}}